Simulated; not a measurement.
{"formula": "SrRh2GeSi", "space_group": "P4/nmm", "property": "plasma frequency and Fermi velocity", "method": {"name": "r²SCAN", "program": "The DFT code and BoltzTraP2 26.3.1", "known_error": "In our tests on 28 metals, its plasma frequencies missed the measured ones by 13% in the median and were mostly too high, most of all in the magnets Fe and FeSn, at 1.7 and 2.6 times the measured."}, "notes": ["BoltzTraP2 interpolated the bands from 288 irreducible k-points. The sums over the Fermi surface are at 300 K, without spin–orbit coupling. The plasma frequency is Drude's, unscreened. All electrons are taken to have one mean free path λ, which isn't calculated. Correlations that make electrons heavier are left out."], "values": {"plasma_frequency_eV": 3.72, "rms_fermi_velocity_1e5_m_per_s": 4.63, "resistivity_times_mean_free_path_1e-16_ohm_m2": 17.9, "lowest_plasma_frequency_eV": 1.84, "highest_plasma_frequency_eV": 4.37, "resistivity_times_mean_free_path_along_best_axis_1e-16_ohm_m2": 13.1, "resistivity_times_mean_free_path_along_worst_axis_1e-16_ohm_m2": 67.6}, "structure": {"origin_choice": 2, "cell": {"a": 4.257, "c": 9.966}, "sites": [["Sr", "2c", 0.25, 0.25, 0.2504], ["Rh", "2a", 0.75, 0.25, 0], ["Rh", "2c", 0.25, 0.25, 0.6343], ["Ge", "2b", 0.75, 0.25, 0.5], ["Si", "2c", 0.25, 0.25, 0.8809]], "relaxed_in": "r²SCAN", "starting_structure": "a calculated one from the Open Quantum Materials Database"}, "ground_state": {"method": "r²SCAN", "program": "dft", "energy_above_hull_meV_per_atom": 92, "magnetic_order": "none"}, "notes_on_the_results": {"notes": ["The plasma frequency is 4.37 eV in the ab plane and 1.84 along c, with a root mean square of 3.72. On their own k-mesh, these sums have 0.45 states per eV and atom at the Fermi level.", "The resistivity times λ is 13.1 × 10⁻¹⁶ Ω m² in the ab plane and 67.6 along c, with a harmonic mean of 17.9.", "The remaining notes are on the crystal's structure and ground state.", "The crystal lies 92 meV per atom above another structure of this formula, one from OQMD in space group I4mm."]}, "run_times": {"this_property": ["r²SCAN single point with band energies (10 atoms, 256 k-points, bands at 50 k-points): 20 s on 4 vCPUs (Intel Xeon).", "r²SCAN single point with band energies, 4 runs (10 atoms, 256 k-points): from 8 s to 19 s (both of those: bands at 320 k-points) on 16 vCPUs, summing to 49 s.", "BoltzTraP2, band interpolation and Boltzmann transport, 3 runs (10 atoms, 9 bands): from 3 s (50 irreducible k-points) to 4 s (288 irreducible k-points) on 4 vCPUs (AMD EPYC), summing to 10 s.", "Together these used 15 vCPU-minutes."]}}